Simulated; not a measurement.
{"formula": "MgAl2O4", "space_group": "Fd-3m", "property": "a dopant's or impurity's charge states, levels and formation energy", "of": {"defect": "interstitial Ti"}, "series": ["Guests between the atoms in MgAl2O4 (Fd-3m)", "Ti between the atoms in different crystals"], "results": {"r²SCAN": {"method": {"name": "r²SCAN supercell at one k-point, searched from several starting structures in PBEsol, corrected for its size, and set against HSE06's band edges, with the energies of the states that are stable or nearly so from a larger supercell of 182 atoms", "program": "VASP 6.6.1 for the supercells and the alignment of the band edges, and our DFT code for the host's permittivities, gap in HSE06 and competing phases, with our own scripts for the search, the relaxations and the size correction", "known_error": "As it's run here, against 10 measured levels of interstitials (all in Si or Ge), this method was 0.08 eV off on average, or 7% of the gap (18% at worst), where guessing mid-gap is 27% off. Any that it didn't find in the gap (2) count as at its edge. That passed our mark. The tests of the method as it's run here weren't blind: the calculation, and our rules for which values count, were refined after results on those cases had been seen, though nothing was fitted to them. Formation energies were checked only for 8 interstitial 3d metals in Si, and were 0.43 eV (16%) from measured ones on average, and mostly too low.", "formation_energies": "They are VASP's, all lowered by 0.21 eV, which is our DFT code's difference from it on single points at a charge of +3, each with its own elements. That is because VASP's PAW files here are lighter."}, "values": {"host_band_gap_in_HSE06_eV": 7.18, "stable_charges": [4, 3, 2, 1, 0], "transition_levels": [{"charges": "+4/+3", "above_valence_band_eV": 2.67, "below_conduction_band_eV": 4.51}, {"charges": "+3/+2", "above_valence_band_eV": 4.29, "below_conduction_band_eV": 2.89}, {"charges": "+2/+1", "above_valence_band_eV": 6.18, "below_conduction_band_eV": 1.0}, {"charges": "+1/0", "above_valence_band_eV": 6.92, "below_conduction_band_eV": 0.26}], "formation_energy_with_fermi_level_at_valence_band_top_eV": {"+4": -10.63, "+3": -7.96, "+2": -3.67, "+1": 2.52, "0": 9.44, "-1": 16.87, "-2": 24.02, "-3": 31.73}, "formation_energy_with_fermi_level_in_mid_gap_eV": 2.81, "growth_for_these_energies": {"favours_the_defect": "most", "chemical_potentials_from_elements_at_0_K_eV": {"Ti": -0.44}, "in_equilibrium_with": ["solid Ti₃Al₂O from Alexandria", "solid TiO from the Materials Project", "solid MgO from the Materials Project"]}, "unpaired_electrons": {"+4": 0, "+3": 1, "+2": 2, "+1": 3, "0": 2}, "capture_of_a_carrier": {"charge_before": 2, "captures": "hole", "zero_phonon_line_eV": 4.29, "relaxation_energy_eV": 1.35, "mean_phonon_energy_meV": 85, "huang_rhys_factor": 15.9, "classical_barrier_to_nonradiative_capture_eV": 1.6, "emission_peak_if_radiative_eV": 2.94, "emission_width_at_300_K_eV": 0.83}, "further_charges_may_be_stable": true}, "bader_charges": {"method": "Bader's partition of r²SCAN's density in our DFT code, on VASP's structures and spins, in units of e. They are usually much smaller than formal charges.", "by_the_cell's_charge": {"+4": {"guest": 2.32, "nearest_neighbours": [{"element": "O", "count": 6, "mean_charge": -1.56, "in_the_perfect_crystal": -1.73}]}, "+3": {"guest": 1.97, "nearest_neighbours": [{"element": "O", "count": 6, "mean_charge": -1.64, "in_the_perfect_crystal": -1.73}]}, "+2": {"guest": 1.49, "nearest_neighbours": [{"element": "Mg", "count": 2, "mean_charge": 1.74, "in_the_perfect_crystal": 1.75}, {"element": "O", "count": 6, "mean_charge": -1.69, "in_the_perfect_crystal": -1.73}]}, "+1": {"guest": 0.9, "nearest_neighbours": [{"element": "Mg", "count": 2, "mean_charge": 1.72, "in_the_perfect_crystal": 1.75}, {"element": "O", "count": 6, "mean_charge": -1.73, "in_the_perfect_crystal": -1.73}]}, "0": {"guest": 0.38, "nearest_neighbours": [{"element": "O", "count": 2, "mean_charge": -1.67, "in_the_perfect_crystal": -1.73}]}}}, "second_code": {"method": "Our DFT code repeated the stable states in r²SCAN as single points on VASP's structures and spins, with its own PAW files and its own energies of the elements. It then searched each for a lower electronic state, with the spin free and the atoms held. The structures, the band edges, any change in a larger supercell and any hydrogen-like estimate are taken from the first calculation, so those aren't checked.", "levels_above_valence_band": {"(+4/+3)": {"VASP_eV": 2.67, "dft_eV": 2.71, "difference_as_percent_of_the_gap": 0.5}, "(+3/+2)": {"VASP_eV": 4.29, "dft_eV": 4.35, "difference_as_percent_of_the_gap": 0.7}, "(+2/+1)": {"VASP_eV": 6.18, "dft_eV": 6.21, "difference_as_percent_of_the_gap": 0.3}, "(+1/0)": {"VASP_eV": 6.92, "dft_eV": 6.93, "difference_as_percent_of_the_gap": 0.2}}, "formation_energy_from_the_elements_in_mid_gap": {"VASP_eV": 2.59, "dft_eV": 2.37, "difference_as_percent": -8.3}, "search_by_charge": {"+4": "It found no state more than 0.05 eV lower.", "+3": "It found no state more than 0.05 eV lower.", "+2": "It found no state more than 0.05 eV lower.", "+1": "It found no state more than 0.05 eV lower.", "0": "It found no state more than 0.05 eV lower."}}, "g0w0": {"method": "Our DFT code ran G₀W₀ from r²SCAN, without spin–orbit coupling, on the host's own cell, with a k-mesh of 3×3×3, and on the defect's closed shells, with the supercell's 84 sites and one k-point. A closed shell's quasiparticle gives the level with the atoms held, and our own code corrects that for the cell's size, taking its charge as a point. VASP's energy of the relaxation that follows is added where an electron leaves, and subtracted where one arrives. A level that takes several electrons at once is the mean of its steps. These levels weren't converged in the cell's size or checked against measurements, and a d or f level can depend strongly on the functional from which G₀W₀ starts.", "host's_gap_eV": 8.76, "levels": {"(+4/+3)": {"r²SCAN's_level_as_percent_of_HSE06's_gap": 37, "G₀W₀'s_level_above_its_valence_band_eV": 3.07, "as_percent_of_its_gap": 35, "steps": [{"from_charge": 4, "to_charge": 3, "G₀W₀'s_level_with_the_atoms_held_eV": 4.31, "r²SCAN's_relaxation_energy_eV": 1.15, "change_in_a_larger_supercell_eV": -0.1}]}}}}, "HSE06": {"method": {"name": "HSE06 supercell at one k-point, with the atoms relaxed from where r²SCAN left them after a search in PBEsol, and corrected for its size, with r²SCAN's changes of energy in a larger supercell of 182 atoms", "program": "Our DFT code, after the semilocal runs in VASP 6.6.1, with our own scripts for the search, the relaxations and the size correction", "known_error": "As it's run here, against 9 measured levels of interstitials (all in Si or Ge), this method was 0.13 eV off on average, or 12% of the gap (28% at worst), where guessing mid-gap is 26% off. Any that it didn't find in the gap (2) count as at its edge. That missed our pass mark, since it lacked over a fifth of the levels. It gave no value for 1 more. The tests of the method as it's run here weren't blind: the calculation, and our rules for which values count, were refined after results on those cases had been seen, though nothing was fitted to them."}, "values": {"host_band_gap_eV": 7.18, "stable_charges": [4, 3, 2, 1, 0], "transition_levels": [{"charges": "+4/+3", "above_valence_band_eV": 2.34, "below_conduction_band_eV": 4.84}, {"charges": "+3/+2", "above_valence_band_eV": 4.19, "below_conduction_band_eV": 2.99}, {"charges": "+2/+1", "above_valence_band_eV": 6.22, "below_conduction_band_eV": 0.96}, {"charges": "+1/0", "above_valence_band_eV": 6.89, "below_conduction_band_eV": 0.29}], "capture_of_a_carrier": {"charge_before": 2, "captures": "hole", "zero_phonon_line_eV": 4.19, "relaxation_energy_eV": 1.39, "mean_phonon_energy_meV": 86, "huang_rhys_factor": 16.1, "classical_barrier_to_nonradiative_capture_eV": 1.41, "emission_peak_if_radiative_eV": 2.8, "emission_width_at_300_K_eV": 0.85}, "further_charges_may_be_stable": true}}, "DD-RSH-CAM": {"method": {"name": "DD-RSH-CAM supercell at one k-point, with the atoms relaxed from where r²SCAN left them after a search in PBEsol, and corrected for its size, with r²SCAN's changes of energy in a larger supercell of 182 atoms", "program": "Our DFT code, after the semilocal runs in VASP 6.6.1, with our own scripts for the search, the relaxations and the size correction", "known_error": "As it's run here, against 9 measured levels of interstitials (all in Si or Ge), this method was 0.23 eV off on average, or 20% of the gap (54% at worst), and mostly too high, where guessing mid-gap is 26% off. Any that it didn't find in the gap (2) count as at its edge. That missed our pass mark, since it lacked over a fifth of the levels. It gave no value for 1 more. The tests of the method as it's run here weren't blind: the calculation, and our rules for which values count, were refined after results on those cases had been seen, though nothing was fitted to them."}, "values": {"host_band_gap_eV": 9.23, "stable_charges": [4, 3, 2, 1, 0, -2, -3], "further_charges_may_be_stable": true, "transition_levels": [{"charges": "+4/+3", "above_valence_band_eV": 3.37, "below_conduction_band_eV": 5.87}, {"charges": "+3/+2", "above_valence_band_eV": 5.52, "below_conduction_band_eV": 3.71}, {"charges": "+2/+1", "above_valence_band_eV": 7.87, "below_conduction_band_eV": 1.37}, {"charges": "+1/0", "above_valence_band_eV": 8.59, "below_conduction_band_eV": 0.65}, {"charges": "0/-2", "above_valence_band_eV": 8.62, "below_conduction_band_eV": 0.62}, {"charges": "-2/-3", "above_valence_band_eV": 9.12, "below_conduction_band_eV": 0.11}], "capture_of_a_carrier": {"charge_before": 2, "captures": "hole", "zero_phonon_line_eV": 5.52, "relaxation_energy_eV": 1.51, "mean_phonon_energy_meV": 87, "huang_rhys_factor": 17.2, "classical_barrier_to_nonradiative_capture_eV": 2.67, "emission_peak_if_radiative_eV": 4.01, "emission_width_at_300_K_eV": 0.88}}}}, "agreement": "The functionals r²SCAN, HSE06 and DD-RSH-CAM agree that this defect can turn positive (a donor level), but not on whether it can also turn negative (an acceptor level): in r²SCAN and HSE06 it is stable at a charge of +4, +3, +2, +1 and 0; in DD-RSH-CAM at +4, +3, +2, +1, 0, −2 and −3. A level counts here however deep it is, and needn't dope the crystal. Further charges may be stable in each. Of the levels that can be compared, (+4/+3) differs most: r²SCAN, HSE06 and DD-RSH-CAM put it 37%, 33% and 37% of the way up their gaps, and differ by 4% of the gap. These results aren't independent: the hybrids start from r²SCAN's structures and spins, or from each other's, and try no other charge, and r²SCAN takes HSE06's band edges.", "formation_energy_from_the_elements_in_mid_gap": {"about": "The guest comes from its element at 0 K, and any atom that it replaces returns to its own, so no compound limits their chemical potentials. The Fermi level is in the middle of HSE06's gap, and each method has its own lowest charge there. The elements have r²SCAN's structures and magnetic orders in each method, but for weak moments and moves worth under 0.05 eV, and any change that r²SCAN found in a larger supercell is added in each. Unless it's noted otherwise, the r²SCAN and rev-vdW-DF2 values are VASP's, shifted by our DFT code's difference from it on single points in r²SCAN. The HSE06 value comes from the same code and supercells as its levels, with no dispersion forces. The rev-vdW-DF2 value comes from single points in VASP on r²SCAN's structures and spins, at each charge within 0.5 eV of the lowest in r²SCAN. HSE06's and rev-vdW-DF2's formation energies haven't been checked against measurements. HSE06's value rests on elemental Ti, and a hybrid is poorly suited to a metal with partly filled d bands. The shift of VASP's values is 0.21 eV downwards.", "r²SCAN": {"program": "VASP, shifted towards our DFT code", "charge": 3, "energy_eV": 2.37}, "HSE06": {"program": "our DFT code", "charge": 3, "energy_eV": 2.15, "by_charge_with_fermi_level_at_valence_band_top_eV": {"+4": -10.96, "+3": -8.62, "+2": -4.42, "+1": 1.8, "0": 8.69}}, "rev-vdW-DF2": {"program": "VASP, shifted towards our DFT code", "charge": 3, "energy_eV": 2.79}, "agreement": {"on_the_sign": "they agree", "spread_eV": 0.64, "spread_as_percent_of_the_mean_size": 26}}, "explaining_quantities": {"about": "These are for the first supercell, and the charges that came out stable, except those whose energy is only an estimate. Each functional relaxes from the last one's structure, and stops once it's predicted to gain under 8 meV more (16 in r²SCAN, after its first step), so distances may be a few hundredths of an Å off its own minimum, or still the last one's. One k-point can split bonds that should be equal, by as much as 6% for a soft centre in a narrow gap, and so a splitting of that size doesn't show a real distortion. A guest's move off its site may be false too. Orbitals are Kohn–Sham ones at the supercell's one k-point, which misses the band edges, and count from that functional's own valence-band top with no correction for the cell's charge, so they aren't transition levels. The nearest atoms needn't all be bonded.", "host_band_edges_on_r²SCAN's_structure_with_the_mean_potentials_aligned": {"r²SCAN": {"valence_band_top_eV": 0.0, "conduction_band_bottom_eV": 6.2}, "HSE06": {"valence_band_top_eV": -0.86, "conduction_band_bottom_eV": 6.32}}, "host_static_permittivity_in_r²SCAN_principal_values": [8.0, 8.0, 8.0], "r²SCAN": {"moments_and_shares": "within VASP's atomic spheres", "by_charge": {"+4": {"nearest_atoms_Å": {"O": [1.87, 1.87, 1.96, 1.97, 2.13, 2.15]}, "largest_move_of_a_host_atom_Å": 1.35, "the_cell's_moment_μB": 0, "highest_filled_orbital": {"eV": -0.01, "percent_on_the_guest": 0}, "lowest_empty_orbital": {"eV": 3.37, "percent_on_the_guest": 86}}, "+3": {"nearest_atoms_Å": {"O": [2.02, 2.02, 2.06, 2.06, 2.07, 2.07]}, "largest_move_of_a_host_atom_Å": 1.3, "the_cell's_moment_μB": 1, "moment_on_the_guest_μB": 0.88, "highest_filled_orbital": {"eV": 3.04, "percent_on_the_guest": 87}, "lowest_empty_orbital": {"eV": 4.33, "percent_on_the_guest": 89}}, "+2": {"nearest_atoms_Å": {"O": [2.11, 2.11, 2.13, 2.13, 2.13, 2.13], "Mg": [2.54, 2.54]}, "largest_move_of_a_host_atom_Å": 1.22, "the_cell's_moment_μB": 2, "moment_on_the_guest_μB": 1.65, "highest_filled_orbital": {"eV": 4.79, "percent_on_the_guest": 90}, "lowest_empty_orbital": {"eV": 5.82, "percent_on_the_guest": 93}}, "+1": {"nearest_atoms_Å": {"O": [2.08, 2.13, 2.13, 2.24, 2.25, 2.33], "Mg": [2.3, 2.38]}, "largest_move_of_a_host_atom_Å": 1.3, "the_cell's_moment_μB": 3, "moment_on_the_guest_μB": 2.29, "highest_filled_orbital": {"eV": 6.28, "percent_on_the_guest": 92}, "lowest_empty_orbital": {"eV": 6.88, "percent_on_the_guest": 3}}, "0": {"nearest_atoms_Å": {"O": [1.88, 2.12, 2.35], "Al": [2.34]}, "largest_move_of_a_host_atom_Å": 1.25, "the_cell's_moment_μB": 2, "moment_on_the_guest_μB": 1.47, "highest_filled_orbital": {"eV": 5.22, "percent_on_the_guest": 88}, "lowest_empty_orbital": {"eV": 6.87, "percent_on_the_guest": 40}}}}, "HSE06": {"moments_and_shares": "Hirshfeld's and Voronoi's, in our DFT code", "by_charge": {"+4": {"nearest_atoms_Å": {"O": [1.85, 1.85, 1.95, 1.95, 2.12, 2.14]}, "largest_move_of_a_host_atom_Å": 1.34, "the_cell's_moment_μB": 0, "highest_filled_orbital": {"eV": -0.04, "percent_on_the_guest": 0}, "lowest_empty_orbital": {"eV": 4.9, "percent_on_the_guest": 75}}, "+3": {"nearest_atoms_Å": {"O": [2.01, 2.01, 2.04, 2.04, 2.05, 2.05]}, "largest_move_of_a_host_atom_Å": 1.3, "the_cell's_moment_μB": 1, "moment_on_the_guest_μB": 0.83, "highest_filled_orbital": {"eV": 2.65, "percent_on_the_guest": 75}, "lowest_empty_orbital": {"eV": 6.04, "percent_on_the_guest": 76}}, "+2": {"nearest_atoms_Å": {"O": [2.1, 2.1, 2.12, 2.12, 2.12, 2.12], "Mg": [2.54, 2.54]}, "largest_move_of_a_host_atom_Å": 1.23, "the_cell's_moment_μB": 2, "moment_on_the_guest_μB": 1.57, "highest_filled_orbital": {"eV": 4.63, "percent_on_the_guest": 77}, "lowest_empty_orbital": {"eV": 7.69, "percent_on_the_guest": 75}}, "+1": {"nearest_atoms_Å": {"O": [2.07, 2.13, 2.13, 2.23, 2.24, 2.33], "Mg": [2.3, 2.39]}, "largest_move_of_a_host_atom_Å": 1.3, "the_cell's_moment_μB": 3, "moment_on_the_guest_μB": 2.19, "highest_filled_orbital": {"eV": 6.34, "percent_on_the_guest": 75}, "lowest_empty_orbital": {"eV": 7.9, "percent_on_the_guest": 1}}, "0": {"nearest_atoms_Å": {"O": [1.86, 2.1, 2.34], "Al": [2.35]}, "largest_move_of_a_host_atom_Å": 1.27, "the_cell's_moment_μB": 2, "moment_on_the_guest_μB": 1.52, "highest_filled_orbital": {"eV": 5.29, "percent_on_the_guest": 74}, "lowest_empty_orbital": {"eV": 7.94, "percent_on_the_guest": 8}}}}, "DD-RSH-CAM": {"moments_and_shares": "Hirshfeld's and Voronoi's, in our DFT code", "by_charge": {"+4": {"nearest_atoms_Å": {"O": [1.85, 1.85, 1.94, 1.94, 2.11, 2.12]}, "largest_move_of_a_host_atom_Å": 1.33, "the_cell's_moment_μB": 0, "highest_filled_orbital": {"eV": -0.05, "percent_on_the_guest": 0}, "lowest_empty_orbital": {"eV": 7.48, "percent_on_the_guest": 74}}, "+3": {"nearest_atoms_Å": {"O": [2.02, 2.02, 2.04, 2.04, 2.05, 2.05]}, "largest_move_of_a_host_atom_Å": 1.29, "the_cell's_moment_μB": 1, "moment_on_the_guest_μB": 0.85, "highest_filled_orbital": {"eV": 1.93, "percent_on_the_guest": 73}, "lowest_empty_orbital": {"eV": 8.85, "percent_on_the_guest": 74}}, "+2": {"nearest_atoms_Å": {"O": [2.11, 2.11, 2.12, 2.12, 2.13, 2.13], "Mg": [2.55, 2.55]}, "largest_move_of_a_host_atom_Å": 1.23, "the_cell's_moment_μB": 2, "moment_on_the_guest_μB": 1.62, "highest_filled_orbital": {"eV": 4.38, "percent_on_the_guest": 78}, "lowest_empty_orbital": {"eV": 10.02, "percent_on_the_guest": 1}}, "+1": {"nearest_atoms_Å": {"O": [2.08, 2.13, 2.13, 2.23, 2.24, 2.34], "Mg": [2.29, 2.39]}, "largest_move_of_a_host_atom_Å": 1.29, "the_cell's_moment_μB": 3, "moment_on_the_guest_μB": 2.24, "highest_filled_orbital": {"eV": 6.46, "percent_on_the_guest": 77}, "lowest_empty_orbital": {"eV": 10.03, "percent_on_the_guest": 1}}, "0": {"nearest_atoms_Å": {"O": [1.88, 2.11, 2.34], "Al": [2.37]}, "largest_move_of_a_host_atom_Å": 1.27, "the_cell's_moment_μB": 2, "moment_on_the_guest_μB": 1.61, "highest_filled_orbital": {"eV": 5.8, "percent_on_the_guest": 27}, "lowest_empty_orbital": {"eV": 10.05, "percent_on_the_guest": 6}}, "-2": {"nearest_atoms_Å": {"O": [2.01, 2.16, 2.19, 2.19], "Al": [2.31]}, "largest_move_of_a_host_atom_Å": 1.04, "the_cell's_moment_μB": 2, "moment_on_the_guest_μB": 1.57, "highest_filled_orbital": {"eV": 6.27, "percent_on_the_guest": 19}, "lowest_empty_orbital": {"eV": 10.02, "percent_on_the_guest": 9}}, "-3": {"nearest_atoms_Å": {"O": [2.11, 2.2, 2.2, 2.23], "Al": [2.28, 2.59], "Mg": [2.49]}, "largest_move_of_a_host_atom_Å": 1.08, "the_cell's_moment_μB": 3, "moment_on_the_guest_μB": 2.02, "highest_filled_orbital": {"eV": 6.51, "percent_on_the_guest": 42}, "lowest_empty_orbital": {"eV": 10.07, "percent_on_the_guest": 5}}}}}, "structure": {"host": {"relaxed_in": "r²SCAN", "relaxed_by": "our DFT code", "origin_choice": 2, "cell": {"a": 8.085}, "sites": [["Mg", "8a", 0.125, 0.125, 0.125], ["Al", "16d", 0.5, 0.5, 0.5], ["O", "32e", 0.2636, 0.2636, 0.2636]], "starting_structure": "a measured one from the Crystallography Open Database"}, "defect_in_r²SCAN": {"supercell_vectors_Å": [[-8.085, -4.042, 4.042], [-4.042, 4.042, 8.085], [-4.042, 8.085, -4.042]], "the_16_nearest_atoms_from_the_guest_by_charge_Å": {"+4": [["O", 0.02, 1.87, -0.08], ["O", -1.87, -0.04, 0.12], ["O", 0.21, -0.08, -1.95], ["O", 0.09, -0.23, 1.95], ["O", 0.27, -2.11, 0.1], ["O", 2.13, -0.22, -0.08], ["Mg", -0.22, -2.02, -1.8], ["Mg", 2.02, 0.26, 1.82], ["Al", -1.99, 1.97, 0.02], ["Al", -1.95, -0.17, 2.07], ["Al", 0.13, 1.96, -2.09], ["Al", 0.14, -2.21, 2.06], ["Al", 2.22, -0.11, -2.05], ["Al", 2.23, -2.19, 0.01], ["O", -1.76, 2.01, -1.87], ["O", -2.03, 1.73, 1.93]], "+3": [["O", -2.01, 0.12, 0.14], ["O", 2.01, -0.12, -0.14], ["O", -0.07, -0.11, 2.05], ["O", 0.07, 0.11, -2.05], ["O", 0.12, -2.06, 0.09], ["O", -0.12, 2.06, -0.09], ["Mg", 0.41, 1.81, 1.83], ["Mg", -0.4, -1.82, -1.83], ["Al", -2.06, -0.06, 2.05], ["Al", 2.07, 0.06, -2.05], ["Al", 0.02, -2.09, 2.06], ["Al", -0.02, 2.08, -2.06], ["Al", -2.09, 2.07, -0.01], ["Al", 2.09, -2.07, 0.01], ["O", -2.07, 1.9, 1.95], ["O", 2.07, -1.9, -1.95]], "+2": [["O", 0.09, 0.13, -2.11], ["O", -0.09, -0.13, 2.11], ["O", -2.12, 0.14, 0.16], ["O", 2.12, -0.14, -0.16], ["O", 0.14, -2.13, 0.11], ["O", -0.14, 2.13, -0.1], ["Mg", 0.43, 1.76, 1.77], ["Mg", -0.42, -1.77, -1.77], ["Al", -2.07, -0.05, 2.04], ["Al", 2.07, 0.05, -2.04], ["Al", -0.02, 2.08, -2.05], ["Al", 0.02, -2.08, 2.06], ["Al", -2.09, 2.06, -0.01], ["Al", 2.09, -2.06, 0.01], ["O", 2.08, -1.91, -1.96], ["O", -2.08, 1.91, 1.97]], "+1": [["O", -2.04, 0.3, 0.31], ["O", 0.35, 0.25, -2.09], ["O", 0.38, -2.08, 0.26], ["O", 0.15, 0.02, 2.23], ["O", 0.12, 2.24, 0.05], ["Mg", 1.4, 1.29, 1.29], ["O", 2.33, 0.04, 0.02], ["Mg", -0.16, -1.68, -1.68], ["Al", -1.84, 0.12, 2.15], ["Al", -1.87, 2.17, 0.16], ["Al", 0.22, 2.18, -1.91], ["Al", 0.24, -1.93, 2.18], ["Al", 2.28, 0.17, -1.94], ["Al", 2.29, -1.93, 0.16], ["O", -1.68, 2.27, -1.75], ["O", -1.66, -1.8, 2.26]], "0": [["O", 1.1, 1.05, -1.09], ["O", 0.25, -1.49, 1.49], ["Al", -1.87, 1.02, -0.96], ["O", -1.82, -1.43, -0.43], ["O", -1.83, 0.43, 1.45], ["Mg", 2.16, -1.01, 0.97], ["Al", -1.84, -1.43, 1.42], ["Mg", -0.6, -2.24, -1.7], ["Mg", -0.6, 1.68, 2.26], ["Al", 0.49, 2.75, -0.73], ["Al", 0.47, 0.77, -2.81], ["O", 2.54, 0.84, 1.44], ["O", 2.54, -1.42, -0.89], ["O", 0.54, 2.86, 1.2], ["O", 0.51, -1.15, -2.91], ["O", -1.53, 0.97, -2.79]]}}}, "notes": {"on all the methods": ["Charges from +4 to −3 were calculated, in a supercell of 84 atoms whose images lie 9.9 Å apart. There, at one mean-value k-point, away from Γ, VASP relaxed 225 defect structures with PBEsol, and then, with r²SCAN, the best at each charge that the defect held. A relaxation stops, often at its first step in the second functional, once it is predicted to gain under 4 meV more in the first or 8 meV in the second (16 after its first step), and that gain is counted. One that runs out of steps may have up to 50 meV left. The size correction (after Kumagai and Oba) uses a static permittivity of 8.0. Of the structures in PBEsol, 160 began from random places, at charges of +4, +3, +2, +1, 0, −1 and −2, and twelve of these came to no usable end. An earlier best structure at each such charge was also relaxed further in PBEsol, towards a tolerance of 0.2 meV. Where PBEsol left other forms near the best there, the lowest few were relaxed in r²SCAN too. Last, five in PBEsol began from the best structure of a nearby charge. That stage, with its finds carried to nearby charges, lowered the first supercell's own state by 0.29 eV at 0 and 0.11 eV at −1. Since the first supercell's size can decide between close structures, one more of them, at a charge of +2, was relaxed in r²SCAN in a larger one too. No clearly lower state came of that.", "Only its likeliest places and some random ones were calculated, so a lower one may have been missed.", "A guest that takes a host atom's site, and leaves that atom between the others, can count as this defect too, but the search often misses such forms. The values aren't compared with those of the two as separate defects, which may cost less.", "Only the nearest neighbours are listed, so longer bonds may be left out.", "Every value leaves out spin–orbit coupling, which in r²SCAN hardly changes the host's gap.", "The host was relaxed with its symmetry kept. On a coarser k-mesh that both codes took, VASP's gap with the supercell's PAW files differs from our DFT code's in HSE06 by −0.018 eV (−0.3%), and in DD-RSH-CAM by −0.079 eV (−0.9%). The conduction-band bottom is set by our DFT code's gap, so depths below it from VASP's cells would change by as much against VASP's own.", "DD-RSH-CAM's share of exact exchange comes from the electronic permittivity in r²SCAN, and wasn't made self-consistent. Fitted to the screening in the random-phase approximation on r²SCAN's bands, its inverse range is 1.50 Å⁻¹.", "The search can still miss a lower structure. In 91 settled defects of a random sample, twelve further random starting structures at each charge that they held lowered the least energy at some Fermi level by over 0.1 eV in 11, in r²SCAN's first supercell. The median of those falls was 0.4 eV (17% of the gap), and the largest 1.9 eV. Counting unstable charges too, 27 of 424 states fell by over 0.1 eV. This record's search had one more round than was tested there, and how often that still misses a structure wasn't measured.", "At a charge of 0 and −1, the search's last stage replaced its earlier state, for a gain of under 0.5 eV. That earlier state could still be the lower in a larger supercell or a hybrid.", "To scale any error here, 0.1 eV is 1.4% of this crystal's gap in HSE06. The tests and other runs of ours that the methods' notes cite mostly used earlier builds of the programs."], "on r²SCAN": ["Aligned by the mean electrostatic potential, HSE06's valence-band top lies 0.86 eV below r²SCAN's, and its conduction-band bottom 0.11 eV above r²SCAN's, whose gap is 6.20 eV with the supercell's settings. Unless it is said below, a deep level stays put while those edges move, so its depth changes by that edge's shift.", "With r²SCAN, VASP also relaxed the states that are stable or nearly so in a larger supercell, of 182 atoms whose images lie 12.8 Å apart, and corrected them likewise. That changed their energies by +0.19 eV at +4, +0.09 eV at +3, +0.01 eV at +2, +0.02 eV at +1, +0.06 eV at 0, +0.23 eV at −1, +0.08 eV at −2 and −0.12 eV at −3. The results include those changes, while the structures and the relaxation that follows a capture are the first cell's. Any other charge takes the change of the nearest one that was repeated. Counting from the valence-band top, the first cell alone gave (+4/+3) at 2.77 eV; (+3/+2) at 4.38 eV; (+2/+1) at 6.17 eV; (+1/0) at 6.88 eV.", "No negative state was found to be stable in the gap (though the crossing (0/−2) lies only 0.11 eV inside the conduction band).", "At a charge of +4, it has 6 O at 1.87 to 2.15 Å, and 2 Mg atoms have moved 1.3 Å away from it. At a charge of +3, with one unpaired electron and 91% of the atoms' spin on one Ti, it has 6 O at 2.02 to 2.07 Å, and 2 Mg atoms have moved 1.3 Å away from it. At a charge of +2, with two unpaired electrons and 94% of the atoms' spin on one Ti, it has 6 O at 2.12 Å and 2 Mg at 2.54 Å, and 2 Mg atoms have moved 1.2 Å away from it. At a charge of +1, with three unpaired electrons and 91% of the atoms' spin on one Ti, it has 6 O at 2.08 to 2.33 Å and 2 Mg at 2.30 to 2.38 Å, and one Mg atom has moved 1.3 Å away from it. At a charge of 0, with two unpaired electrons and 90% of the atoms' spin on one Ti, it has 2 O at 1.88 to 2.12 Å, and one Mg atom has moved 1.3 Å away from it.", "From its element at 0 K, whatever else that would form, it costs 0.44 eV less.", "At a charge of +2 the defect can capture a hole from the valence-band top, which frees 4.29 eV. The atoms then move, by 1.1 amu^½ Å in mass-weighted distance, and give 1.35 eV to phonons, so the emission peaks at 2.94 eV. Of that relaxation, 0.59 eV is the correction for the cell's size, mostly for the ions' polarisation beyond it. The motion and its forces are only those within the cell. By the forces that set off that motion, the phonons' mean energy is 85 meV, and so the Huang–Rhys factor is 16. That makes the band 0.80 eV wide at half its height in the cold, and 0.83 eV at 300 K. The two states' parabolas cross 1.6 eV up, which is the classical barrier to capture without light. Any error in HSE06's gap passes into these energies. Stiff modes rule the phonons' mean energy, so the Huang–Rhys factor is a lower bound. This isn't the light of a transition within Ti's own d or f shells, which wasn't calculated. The hole is taken from its band's edge, though by this method it first traps itself in this crystal, by 0.67 eV, which would lower the zero-phonon line by as much. In our tests of an earlier version of this method in GaN, emission peaks were 0.15 to 0.9 eV too low, or 4 to 26% of its gap.", "Where Ti has a partly filled d or f shell, its levels are less sure, since r²SCAN misplaces such a shell.", "O₂ is taken as no richer than at 1000 K and 1 bar, and all else is at 0 K. With the Fermi level less than 2.66 eV above the valence-band top its energy is below zero, so it would form until it had pushed the Fermi level back.", "The size correction reaches 3.8 eV in the first supercell, so the energy at a charge of +4 and +3 is less sure. HSE06 often makes so wide a gap too narrow, by a few tenths of an eV or, in the widest, by over 2 eV, so levels may lie further from one edge or both than is given, and one just inside the true gap may be missed. The edges' error also passes into the formation energies of charged states, and of those with a shallow or localised carrier.", "The search was cut short on the side of more negative charges, so one that isn't counted may be stable near the conduction band.", "The chemical potentials rest on energies at 0 K in r²SCAN, by our DFT code, of the elements, the host and any competing phases, each relaxed within its symmetry and searched for lower magnetic states in small cells. Those phases were picked from lists of known and predicted crystals by earlier calculations and learned potentials' estimates, so one may have been missed. Unmeasured cells that seem to be only the host with a little of the guest weren't counted.", "The potentials depend on a compound of which our lists have no measured structure. If it isn't really so stable, the defect would usually cost less."], "on HSE06": ["Our DFT code then relaxed the perfect cell and nine of the defect's structures in HSE06, on the same lattice. The perfect cell's atoms hardly moved. The valence-band top and the gap of 7.18 eV are HSE06's by our DFT code for the crystal's own cell, whose atoms were relaxed likewise, but on a k-mesh and with its symmetry kept. That hardly changed the gap.", "At each structure's end our DFT code searched for a lower electronic state, with the net spin free. The atoms were held in that search, so it can miss a state that is lower only once they have moved. For the states that count it found none more than 0.03 eV lower.", "With r²SCAN, VASP also relaxed the states that are stable or nearly so in a larger supercell, of 182 atoms whose images lie 12.8 Å apart, and corrected them likewise. That changed their energies by +0.19 eV at +4, +0.09 eV at +3, +0.01 eV at +2, +0.02 eV at +1, +0.06 eV at 0, +0.23 eV at −1, +0.08 eV at −2 and −0.12 eV at −3. HSE06 wasn't run in that cell, and its energies at those charges are given the same changes. Any other charge takes the change of the nearest one that was repeated.", "As the Fermi level rises through the gap, the defect's charge goes from +4 to +3, then +2, then +1, then 0. (+4/+3) lies 2.34 eV above the valence-band top and 4.84 eV below the conduction-band bottom. (+3/+2) lies 4.19 eV above the valence-band top and 2.99 eV below the conduction-band bottom. (+2/+1) lies 6.22 eV above the valence-band top and 0.96 eV below the conduction-band bottom. (+1/0) lies 6.89 eV above the valence-band top and 0.29 eV below the conduction-band bottom. No negative state was found to be stable in the gap (though the crossing (0/−2) lies only 0.06 eV inside the conduction band).", "Counting from the valence-band top, the study from r²SCAN's energies, in the same gap, has (+4/+3) at 2.67 eV; (+3/+2) at 4.29 eV; (+2/+1) at 6.18 eV; (+1/0) at 6.92 eV.", "At a charge of +4, it has 6 O at 1.85 to 2.14 Å, and 2 Mg atoms have moved 1.3 Å away from it. At a charge of +3, with one unpaired electron and 82% of the atoms' spin on one Ti, it has 6 O at 2.01 to 2.05 Å, and 2 Mg atoms have moved 1.3 Å away from it. At a charge of +2, with two unpaired electrons and 79% of the atoms' spin on one Ti, it has 6 O at 2.11 Å and 2 Mg at 2.54 Å, and 2 Mg atoms have moved 1.2 Å away from it. At a charge of +1, with three unpaired electrons and 73% of the atoms' spin on one Ti, it has 6 O at 2.07 to 2.33 Å and 2 Mg at 2.30 to 2.39 Å, and one Mg atom has moved 1.3 Å away from it. At a charge of 0, with two unpaired electrons and 75% of the atoms' spin on one Ti, it has 2 O at 1.86 to 2.10 Å, and one Mg atom has moved 1.3 Å away from it.", "The defect's own relaxation in HSE06 gained 0.03 eV at +4, 0.02 eV at +3, 0.01 eV at +2, 0.01 eV at +1, 0.03 eV at 0, 0.04 eV at −1, 0.01 eV at −2 and 0.01 eV at −3.", "At a charge of +2 the defect can capture a hole from the valence-band top, which frees 4.19 eV. The atoms then move, by 1.2 amu^½ Å in mass-weighted distance, and give 1.39 eV to phonons, so the emission peaks at 2.80 eV. Of that relaxation, 0.61 eV is the correction for the cell's size, mostly for the ions' polarisation beyond it. The motion and its forces are only those within the cell. By the forces that set off that motion, the phonons' mean energy is 86 meV, and so the Huang–Rhys factor is 16. That makes the band 0.82 eV wide at half its height in the cold, and 0.85 eV at 300 K. The two states' parabolas cross 1.4 eV up, which is the classical barrier to capture without light. Any error in HSE06's gap passes into these energies. Stiff modes rule the phonons' mean energy, so the Huang–Rhys factor is a lower bound. This isn't the light of a transition within Ti's own d or f shells, which wasn't calculated. This hybrid's light, as it's calculated here, wasn't checked against measurement.", "Where Ti has a partly filled d or f shell, its levels are less sure, since its starting structures and spins come from semilocal functionals, and a hybrid too can misplace such a shell.", "HSE06 often makes so wide a gap too narrow, by a few tenths of an eV or, in the widest, by over 2 eV, so levels may lie further from one edge or both than is given, and one just inside the true gap may be missed.", "The search was cut short on the side of more negative charges, so one that isn't counted may be stable near the conduction band."], "on DD-RSH-CAM": ["Our DFT code then relaxed the perfect cell and ten of the defect's structures in DD-RSH-CAM, on the same lattice. The perfect cell's atoms moved by up to 0.01 Å, which gained 0.05 eV, and the defect's structures were given the same moves beforehand. The valence-band top and the gap of 9.24 eV are DD-RSH-CAM's by our DFT code for the crystal's own cell, whose atoms were relaxed likewise, but on a k-mesh and with its symmetry kept. That narrowed the gap by 0.02 eV. DD-RSH-CAM's share of exact exchange falls from 100% at short range to 34% at long range, which is the inverse of the crystal's electronic permittivity, and is half way between at 0.3 Å.", "At each structure's end our DFT code searched for a lower electronic state, with the net spin free. The atoms were held in that search, so it can miss a state that is lower only once they have moved. For the states that count it found none more than 0.03 eV lower.", "With r²SCAN, VASP also relaxed the states that are stable or nearly so in a larger supercell, of 182 atoms whose images lie 12.8 Å apart, and corrected them likewise. That changed their energies by +0.19 eV at +4, +0.09 eV at +3, +0.01 eV at +2, +0.02 eV at +1, +0.06 eV at 0, +0.23 eV at −1, +0.08 eV at −2 and −0.12 eV at −3. DD-RSH-CAM wasn't run in that cell, and its energies at those charges are given the same changes. Any other charge takes the change of the nearest one that was repeated.", "As the Fermi level rises through the gap, the defect's charge goes from +4 to +3, then +2, then +1, then 0, then −2, then −3. (+4/+3) lies 3.37 eV above the valence-band top and 5.87 eV below the conduction-band bottom. (+3/+2) lies 5.52 eV above the valence-band top and 3.71 eV below the conduction-band bottom. (+2/+1) lies 7.87 eV above the valence-band top and 1.37 eV below the conduction-band bottom. (+1/0) lies 8.59 eV above the valence-band top and 0.65 eV below the conduction-band bottom. (0/−2) lies 8.62 eV above the valence-band top and 0.62 eV below the conduction-band bottom. It takes more than one electron at once (negative U), and there the charge −1 lies 0.13 eV higher. (−2/−3) lies 9.12 eV above the valence-band top and 0.11 eV below the conduction-band bottom.", "Counting from the valence-band top, the study from r²SCAN's energies, in HSE06's gap of 7.2 eV, has (+4/+3) at 2.67 eV; (+3/+2) at 4.29 eV; (+2/+1) at 6.18 eV; (+1/0) at 6.92 eV. That puts (+4/+3) 4.51 eV, (+3/+2) 2.89 eV, (+2/+1) 1.00 eV and (+1/0) 0.26 eV below HSE06's conduction-band bottom.", "At a charge of +4, it has 6 O at 1.85 to 2.12 Å, and 2 Mg atoms have moved 1.3 Å away from it. At a charge of +3, with one unpaired electron and 84% of the atoms' spin on one Ti, it has 6 O at 2.02 to 2.05 Å, and 2 Mg atoms have moved 1.3 Å away from it. At a charge of +2, with two unpaired electrons and 81% of the atoms' spin on one Ti, it has 6 O at 2.12 Å and 2 Mg at 2.55 Å, and 2 Mg atoms have moved 1.2 Å away from it. At a charge of +1, with three unpaired electrons and 75% of the atoms' spin on one Ti, it has 6 O at 2.08 to 2.34 Å and 2 Mg at 2.29 to 2.39 Å, and one Mg atom has moved 1.3 Å away from it. At a charge of 0, with two unpaired electrons and 79% of the atoms' spin on one Ti, it has 2 O at 1.88 to 2.11 Å, and one Mg atom has moved 1.3 Å away from it.", "The defect's own relaxation in DD-RSH-CAM gained 0.11 eV at +4, 0.07 eV at +3, 0.04 eV at +2, 0.02 eV at +1, 0.10 eV at 0, 0.12 eV at −1, 0.08 eV at −2 and 0.05 eV at −3.", "At a charge of +2 the defect can capture a hole from the valence-band top, which frees 5.52 eV. The atoms then move, by 1.2 amu^½ Å in mass-weighted distance, and give 1.51 eV to phonons, so the emission peaks at 4.01 eV. Of that relaxation, 0.62 eV is the correction for the cell's size, mostly for the ions' polarisation beyond it. The motion and its forces are only those within the cell. By the forces that set off that motion, the phonons' mean energy is 87 meV, and so the Huang–Rhys factor is 17. That makes the band 0.86 eV wide at half its height in the cold, and 0.88 eV at 300 K. The two states' parabolas cross 2.7 eV up, which is the classical barrier to capture without light. Any error in DD-RSH-CAM's gap passes into these energies. Stiff modes rule the phonons' mean energy, so the Huang–Rhys factor is a lower bound. This isn't the light of a transition within Ti's own d or f shells, which wasn't calculated. This hybrid's light, as it's calculated here, wasn't checked against measurement.", "Where Ti has a partly filled d or f shell, its levels are less sure, since its starting structures and spins come from semilocal functionals, and a hybrid too can misplace such a shell. That near the conduction-band bottom, and at so high a charge, (−2/−3) may not lie in the gap at all, given the error of the correction for the cell's size. The search stops at a charge of −3, though the defect may have room for more electrons. So a level may be missing where the Fermi level is high. Runs beyond it were made, but some didn't settle or moved atoms too far out for this cell.", "In our tests on oxides of Zn, Cd or main-group metals, DD-RSH-CAM's gap was usually wider than the measured one, in nine of them by 0.7 eV on average. So this gap may be too wide, and levels may lie nearer one edge or both than is given."]}, "run_times": ["HSE06 single point, with a search for lower states, in our DFT code, 2 runs (84 to 85 atoms): 163 to 518 s each on 8 vCPUs (AMD EPYC, Intel Xeon).", "HSE06 relaxation, with a search for lower states, in our DFT code, 10 runs (84 to 85 atoms): 75 to 2,362 s each on 8 vCPUs (AMD EPYC, Intel Xeon).", "HSE06 band edges of the host in our DFT code (14 atoms): 12 s on 16 vCPUs (AMD EPYC).", "HSE06 relaxation of the host's own cell in our DFT code (14 atoms): 20 s on 8 vCPUs (AMD EPYC).", "HSE06 band edges of the host in our DFT code (14 atoms): 80 s on 8 vCPUs (Intel Xeon).", "DD-RSH-CAM single point, with a search for lower states, in our DFT code, 2 runs (84 to 85 atoms): 335 to 923 s each on 8 vCPUs (AMD EPYC).", "DD-RSH-CAM relaxation, with a search for lower states, in our DFT code, 11 runs (84 to 85 atoms): 305 to 3,939 s each on 8 vCPUs (AMD EPYC, Intel Xeon).", "DD-RSH-CAM band edges of the host in our DFT code (14 atoms): 18 s on 16 vCPUs (AMD EPYC).", "DD-RSH-CAM relaxation of the host's own cell in our DFT code (14 atoms): 108 s on 8 vCPUs (Intel Xeon).", "DD-RSH-CAM band edges of the host in our DFT code (14 atoms): 52 s on 8 vCPUs (AMD EPYC).", "HSE06 single point of a reference in our DFT code (2 atoms): 37 s on 8 vCPUs (AMD EPYC).", "r²SCAN single point, with a search for lower states, in our DFT code, 6 runs (84 to 85 atoms): 34 to 112 s each on 8 vCPUs (AMD EPYC, Intel Xeon).", "r²SCAN single point of a reference in our DFT code (2 atoms): 6 s on 8 vCPUs (AMD EPYC).", "G₀W₀ of the host in our DFT code (14 atoms): 7 s on 16 vCPUs (AMD EPYC).", "G₀W₀ of a doped supercell in our DFT code (85 atoms): 53 s on 16 vCPUs (Intel Xeon)."]}